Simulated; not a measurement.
{"formula": "K3NdP2S8", "space_group": "P2_1/c", "property": "Bader charges", "method": {"name": "r²SCAN+rVV10, with Bader's analysis of the density", "program": "our DFT code", "known_error": "In our tests on ten compounds of lanthanides with 4f in the core, our DFT code's charge on the lanthanide was 0.03 to 0.08 e higher than VASP's, and no other element's differed by more."}, "notes": ["Sites are numbered by element in the order of the structure's list, and are given only where an element's atoms differ by 0.05 e or more.", "A Bader charge is not an oxidation state: in a salt it's usually smaller, and in an alloy it also counts how the atoms share the space.", "Our own script averages the atoms' charges, and gives any maximum of the density on a bond between two like atoms of a non-metal or metalloid to those atoms.", "The remaining notes are on the crystal's structure and ground state.", "Nd is calculated as trivalent, with its 4f electrons held in the core, so their moment and levels are left out. Its PAW file is pslibrary's, regenerated with an added f projector that was set by agreement with VASP.", "The gap in r²SCAN+rVV10 is usually too narrow, but the 4f levels that are left out, above all Pr's and Tb's, can really lie inside a wide gap, and make the real one narrower still."], "structure": {"cell": {"a": 9.086, "b": 16.766, "c": 9.46, "beta": 89.63}, "sites": [["K", "4e", 0.1221, 0.2127, 0.1239], ["K", "4e", 0.2321, 0.0298, 0.5164], ["K", "4e", 0.3801, 0.7056, 0.8734], ["Nd", "4e", 0.2735, 0.5151, 0.4714], ["P", "4e", 0.0247, 0.5986, 0.724], ["P", "4e", 0.4927, 0.1024, 0.2486], ["S", "4e", 0.0423, 0.0225, 0.181], ["S", "4e", 0.0671, 0.6259, 0.9262], ["S", "4e", 0.1621, 0.66, 0.5908], ["S", "4e", 0.189, 0.1278, 0.8205], ["S", "4e", 0.2875, 0.6179, 0.2211], ["S", "4e", 0.3737, 0.1777, 0.3679], ["S", "4e", 0.4481, 0.5177, 0.7602], ["S", "4e", 0.461, 0.1241, 0.0358]], "relaxed_in": "r²SCAN+rVV10", "starting_structure": "a measured one from the Crystallography Open Database"}, "values": {"mean_charges_e": {"K": 0.85, "Nd": 1.97, "P": 1.65, "S": -0.98}, "charges_of_unlike_sites_e": {"S1": -0.97, "S2": -0.98, "S3": -0.96, "S4": -0.97, "S5": -0.95, "S6": -1.01, "S7": -0.98, "S8": -0.97}, "mean_basin_volumes_Å3": {"K": 21.8, "Nd": 18.7, "P": 9.8, "S": 31.8}}, "ground_state": {"method": "r²SCAN+rVV10", "program": "our DFT code", "energy_above_hull_meV_per_atom": 0, "magnetic_order_without_4f_moments": "none"}, "run_times": {"this_property": ["Our DFT code, r²SCAN+rVV10 single point with Bader charges (56 atoms, 36 k-points): 63 s on 16 vCPUs (AMD EPYC)."]}}